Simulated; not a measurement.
{"formula": "WRh4Pt4", "space_group": "P1", "property": "Bader charges", "method": {"name": "r²SCAN, with Bader's analysis of the density", "program": "our DFT code", "known_error": "In our tests on over 100 crystals, our DFT code's and VASP's mean charges of an element differed by 0.01 e in the median, and by about 0.3 e at most, in perchlorates, where our DFT code's match a calculation with all the electrons."}, "notes": ["Sites are numbered by element in the order of the structure's list, and are given only where an element's atoms differ by 0.05 e or more.", "A Bader charge is not an oxidation state: in a salt it's usually smaller, and in an alloy it also counts how the atoms share the space.", "Our own script averages the atoms' charges, and gives any maximum of the density on a bond between two like atoms of a non-metal or metalloid to those atoms.", "Electrons between the atoms, as in an electride, count as an atom's unless the density has a maximum there.", "The values leave out spin–orbit coupling."], "caution": "The crystal's structure or ground state is in some doubt; see the notes after the results.", "structure": {"cell": {"a": 4.756, "b": 4.759, "c": 6.109, "alpha": 82.66, "beta": 74.87, "gamma": 80.51}, "sites": [["W", "1a", 0, 0, 0], ["Rh", "1a", 0.1139, 0.2208, 0.5607], ["Rh", "1a", 0.6831, 0.3147, 0.3298], ["Rh", "1a", 0.7914, 0.5435, 0.8939], ["Rh", "1a", 0.8958, 0.7697, 0.4394], ["Pt", "1a", 0.2236, 0.4429, 0.1096], ["Pt", "1a", 0.333, 0.6686, 0.666], ["Pt", "1a", 0.4538, 0.8829, 0.2212], ["Pt", "1a", 0.5648, 0.103, 0.7742]], "relaxed_in": "r²SCAN", "starting_structure": "a calculated one from the Alexandria database"}, "values": {"mean_charges_e": {"W": 1.34, "Rh": 0.03, "Pt": -0.36}, "charges_of_unlike_sites_e": {"Rh1": 0.03, "Rh2": 0.04, "Rh3": -0.01, "Rh4": 0.04, "Pt1": -0.37, "Pt2": -0.29, "Pt3": -0.4, "Pt4": -0.39}, "mean_basin_volumes_Å3": {"W": 12.5, "Rh": 13.8, "Pt": 15.9}}, "ground_state": {"method": "r²SCAN", "program": "our DFT code", "energy_above_hull_meV_per_atom": 39, "magnetic_order": "none"}, "notes_on_the_results": {"notes": ["The remaining notes are on the crystal's structure and ground state.", "Another structure of this formula, one built by analogy with a form of WPd₄Pt₄, in space group I4/mmm, lies 33 meV per atom below the crystal."]}, "run_times": {"this_property": ["Our DFT code, r²SCAN single point with Bader charges (9 atoms, 756 k-points): 37 s on 16 vCPUs (AMD EPYC)."]}}